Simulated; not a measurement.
{"formula": "Sr5Si2As", "space_group": "I4/mcm", "property": "Bader charges", "method": {"name": "r²SCAN, with Bader's analysis of the density", "program": "our DFT code", "known_error": "In our tests on over 100 crystals, our DFT code's and VASP's mean charges of an element differed by 0.01 e in the median, and by about 0.3 e at most, in perchlorates, where our DFT code's match a calculation with all the electrons."}, "notes": ["A Bader charge is not an oxidation state: in a salt it's usually smaller, and in an alloy it also counts how the atoms share the space.", "Our own script averages the atoms' charges, and gives any maximum of the density on a bond between two like atoms of a non-metal or metalloid to those atoms.", "Electrons between the atoms, as in an electride, count as an atom's unless the density has a maximum there."], "caution": "The crystal's structure or ground state is in some doubt; see the notes after the results.", "structure": {"cell": {"a": 8.127, "c": 15.306}, "sites": [["Sr", "4c", 0, 0, 0], ["Sr", "16l", 0.1745, 0.6745, 0.1433], ["Si", "8h", 0.3908, 0.8908, 0], ["As", "4a", 0, 0, 0.25]], "relaxed_in": "r²SCAN", "starting_structure": "a calculated one from the Alexandria database"}, "values": {"mean_charges_e": {"Sr": 1.26, "Si": -1.9, "As": -2.16}, "mean_basin_volumes_Å3": {"Sr": 22.9, "Si": 40.2, "As": 50.5}, "electrons_outside_the_atoms_per_formula_unit": 0.34}, "ground_state": {"method": "r²SCAN", "program": "our DFT code", "energy_above_hull_meV_per_atom": 10, "magnetic_order": "ferromagnetic", "kind_of_order_is_decided_in_this_method": false}, "notes_on_the_results": {"notes": ["The density has maxima away from the nuclei, whose 0.34 electrons per formula unit belong to no atom.", "The basins leave out 3% of the cell, where the density is under 0.001 electrons per bohr³ or belongs to no atom.", "The remaining notes are on the crystal's structure and ground state.", "The magnetic order is undecided, since a rougher run with opposed spins, which are slight within the atomic spheres, ended near or below parallel spins and wasn't followed up. DFT often gives a metal weak moments that the real one lacks, so this one's may not be real."]}, "run_times": {"this_property": ["Our DFT code, r²SCAN single point with Bader charges (16 atoms, 200 k-points, spin-polarised): 40 s on 16 vCPUs (AMD EPYC)."]}}